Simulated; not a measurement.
{"fragment": "Hhfac", "formula": "C5H2O2F6", "abbreviations": {"Hhfac": "hexafluoroacetylacetone (enol), C5H2O2F6"}, "face": "Rh(100)", "about": "Part of a network of reactions for the thermal atomic layer deposition of Rh on itself. The slab was cut from the crystal at rev-vdW-DF2's lattice (a = 3.811 Å), and is 7.6 Å thick, with its lowest 60% of atoms held. In rev-vdW-DF2 its surface energy is 14% above that of the lowest face that was tried, (111). In rev-vdW-DF2's tests of this slab with Cl, CO and an adatom, a finer k-mesh than the energies' moved an energy of adsorption by up to 0.01 eV (0.6%), a wider cell (where the site was the same) by 0.007 eV (0.4%), and more held layers by 0.02 eV (1.1%), where the percentages are of those energies' mean size.", "method": "Plane-wave PAW DFT. rev-vdW-DF2 made the structures and vibrations, from starts that learned potentials proposed, and r²SCAN+rVV10, optB88-vdW and RPBE are single points on those structures. optB88-vdW is close kin to rev-vdW-DF2, so their agreement shows little, and RPBE has no dispersion, so it binds large fragments too weakly. A star marks what is adsorbed. Each fragment is alone in its cell on a clean face, where a film that grows is crowded and rough. Energies are electronic, with no zero-point energy unless they say so. The slab is Rh125, with its lowest 75 atoms held, in a cell of 1.82 nm² by 25 Å, with a dipole correction. Its k-mesh is 2×2 shifted for structures and 3×3 shifted for energies, which are extrapolated from a Gaussian smearing of 0.2 eV. Each energy had a search for lower electronic states. rev-vdW-DF2's also tested for a magnet, and the other methods have spin only where it found one. Free molecules and solids were relaxed in rev-vdW-DF2 too, in cells and meshes of their own, and each method has one cutoff for them and the slab. Atoms count as bonded within 1.22 times the sum of their covalent radii plus 0.1 Å, and hollows of different stacking aren't told apart. Wavenumbers are with the slab held still, so by the reduced mass the stretch of a bond to one of its atoms is too low, by up to about half where that atom is much the lighter.", "search": "The learned potential PET-MAD relaxed 112 starts, which were made by docking it at random sites. It then tried 96 changes to the lowest. Another learned potential relaxed 144 more starts. DFT relaxed 3 of the proposed structures.", "known_errors": ["Against 9 binding energies of H, O and small molecules on Ru, Rh and Ir, derived from measurements, the mean absolute error was 0.33 eV (29% of the mean size) in rev-vdW-DF2, 0.49 (43%) in r²SCAN+rVV10, 0.33 (29%) in optB88-vdW and 0.29 (25%) in RPBE. In rev-vdW-DF2, all of them were too strong. RPBE's error is mostly that of NH₃ and two alkanes, which it binds too weakly or not at all. In rev-vdW-DF2, 7 differences between them of over 0.2 eV (0.61 on average) were 25% off, and 100% had the right sign. So rev-vdW-DF2 missed our pass mark (0.2 eV and 25%, with differences under 50% off and 85% right in sign). Trends between faces are barely tested. No measured case had a halogen, a precursor or a large ligand, or was on Mo or a compound.", "A random 75 early fragments were searched again, about three times as hard and from another seed. In rev-vdW-DF2 that found a state over 0.1 eV lower (3% of a mean formation energy) in 6 of them, by at most 0.8 eV. The larger ones among them had had about 50 to 65 starts on PET-MAD, where later ones have 112."], "first_starts_that_became_something_else_on_PET-MAD": {"CF3C(O)CHC(CF2)OH* + F*": 2, "CFC(O)CHC(CF3)OH* + 2 F*": 2, "CF2C(O)CHC(CF3)OH* + F*": 2, "CF3C(O)CC(CF3)OH* + H*": 1}, "adsorption_energy_eV": {"reaction": "Hhfac(g) → Hhfac*", "rev-vdW-DF2": -2.41, "r²SCAN+rVV10": -3.06, "optB88-vdW": -2.47, "RPBE": -0.42, "range": "2.64 eV, 126% of their mean size (0.65 eV without RPBE)", "signs": "agree"}, "formation_energy_eV": {"reaction": "2 H2O(g) + 5 CH4(g) + 6 HF(g) → Hhfac* + 14 H2(g)", "rev-vdW-DF2": 7.34, "r²SCAN+rVV10": 7.5, "optB88-vdW": 7.07, "RPBE": 10.91, "range": "3.84 eV, 47% of their mean size (0.43 eV without RPBE)", "signs": "agree"}, "desorption": {"about": "Whole, by detailed balance with an ideal gas, assuming that every collision sticks with no barrier, on 15 sites a nm². It may react sooner. The adsorbate's atoms vibrate harmonically on a rigid slab, with imaginary modes and those under 50 cm⁻¹ raised to that, which understates the entropy of what is loosely bound.", "°C": [200, 300, 400], "rev-vdW-DF2_zero_point_change_on_adsorbing_eV": -0.04, "free_energy_of_adsorption_at_10_Pa_eV": {"rev-vdW-DF2": [-0.94, -0.62, -0.32], "r²SCAN+rVV10": [-1.59, -1.27, -0.97], "optB88-vdW": [-0.99, -0.68, -0.37]}, "log10_rate_constant_per_s": {"rev-vdW-DF2": [-6.2, -1.8, 1.3], "r²SCAN+rVV10": [-13.1, -7.5, -3.6], "optB88-vdW": [-6.8, -2.3, 0.9], "range": [6.9, 5.7, 4.9]}, "unbound_at_this_structure_or_too_weakly_bound_for_a_rate_in": ["RPBE"]}, "in_rev-vdW-DF2": {"bonded": "O to 1 Rh (×2); C to 1 Rh (×2); C to 2 Rh", "bonds_to_the_slab_Å": {"O1–Rh(s)": [2.08], "C2–Rh(s)": [2.12], "C3–Rh(s)": [2.29, 2.49], "C5–Rh(s)": [2.07], "O6–Rh(s)": [2.19]}, "own_bonds_Å": {"O1–C2": 1.36, "C2–C3": 1.46, "C3–C5": 1.46, "C5–O6": 1.42, "C5–C8": 1.53, "C8–F9": 1.35, "C8–F10": 1.36, "C8–F11": 1.36, "C2–C12": 1.53, "C12–F13": 1.35, "C12–F14": 1.35, "C12–F15": 1.36}, "bader_charge_e": -0.78, "bader_charges_e": {"O1": -1.01, "C2": 0.53, "C3": -0.11, "C5": 0.41, "O6": -1.03, "C8": 1.75, "F9": -0.64, "F10": -0.64, "F11": -0.61, "C12": 1.74, "F13": -0.61, "F14": -0.64, "F15": -0.64}, "work_function_eV": {"clean": 5.37, "with_it": 5.52}, "d_band_centre_of_the_bonded_atoms_when_clean_eV": -1.69, "largest_move_of_a_slab_atom_Å": 0.15, "wavenumbers_cm-1": "39 54 59 62 64 74 99 145 200 215 219 275 309 331 358 370 386 422 453 498 512 549 561 606 661 684 738 768 788 873 943 959 1003 1059 1073 1090 1093 1158 1176 1197 1212 1362 1478 2436 3085", "poses_and_their_eV_above_it_on_the_structures_mesh": [["O to 1 Rh (×2); C to 1 Rh (×2); C to 2 Rh", 0.0], ["O to 2 Rh; C to 1 Rh (×3); O to 1 Rh", 0.4]], "structure_Å": "O1 0.00 0.00 2.07; C2 -0.07 -1.36 2.10; C3 1.16 -2.14 2.06; H4 1.12 -3.15 2.48; C5 2.47 -1.51 2.05; O6 2.49 -0.09 2.13; H7 1.49 0.18 2.26; C8 3.48 -2.06 3.06; F9 3.53 -3.41 3.03; F10 4.73 -1.58 2.84; F11 3.14 -1.69 4.32; C12 -1.16 -1.85 3.05; F13 -0.88 -1.45 4.32; F14 -1.27 -3.20 3.07; F15 -2.38 -1.34 2.75; Rh(s) -0.09 0.58 0.07; Rh(s) -0.08 -2.16 0.14; Rh(s) 2.68 -2.15 0.09; Rh(s) 2.71 0.58 0.06"}, "run_times": ["a search for a fragment's poses with the learned potential PET-MAD (140 atoms): 1,644 s on 16 vCPUs (AMD EPYC).", "relaxations with a learned potential, and not DFT (140 atoms): 19 s on one shared H100.", "rev-vdW-DF2 relaxation of a slab, 4 runs (125 to 140 atoms): 209 to 931 s each on 16 vCPUs (AMD EPYC, Intel Xeon).", "a run of the DFT code that needed more memory, 2 runs (125 to 140 atoms): 882 to 912 s each on 16 vCPUs (Intel Xeon).", "rev-vdW-DF2 single point on a slab, with a search for lower electronic states, 2 runs (125 to 140 atoms): 867 to 1,073 s each on 32 vCPUs (Intel Xeon).", "r²SCAN+rVV10 single point on a slab, with a search for lower electronic states, 2 runs (125 to 140 atoms): 453 to 561 s each on 16 vCPUs (AMD EPYC, Intel Xeon).", "optB88-vdW single point on a slab, with a search for lower electronic states, 2 runs (125 to 140 atoms): 151 to 274 s each on 16 vCPUs (AMD EPYC).", "RPBE single point on a slab, with a search for lower electronic states, 2 runs (125 to 140 atoms): 285 to 458 s each on 16 vCPUs (Intel Xeon).", "rev-vdW-DF2 single point on a slab, with a search for lower electronic states (125 atoms): 210 s on 16 vCPUs (Intel Xeon).", "rev-vdW-DF2 force constants of an adsorbate by finite differences in the DFT code, 3 runs (140 atoms): 1,122 to 2,832 s each on 16 vCPUs (AMD EPYC, Intel Xeon)."]}